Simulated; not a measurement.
{"formula": "YN", "space_group": "Fm-3m", "property": "point defect", "of": {"defect": "N vacancy"}, "method": {"name": "r²SCAN supercell at one k-point, searched from several starting structures in PBEsol, corrected for its size, and set against HSE06's band edges", "program": "VASP 6.6.1, with our DFT code for the band edges and the permittivity, and pydefect 0.10.1 for the correction", "known_error": "Seven anion vacancies' levels were 0.6 eV from measured ones on average; formation energies were 0.5 eV off for Schottky and Frenkel pairs, nearly all in halides, and a like calculation of neutral oxygen vacancies was 0.8 eV off."}, "notes": ["Charges from +3 to +1 were calculated, in a supercell of 54 atoms whose images lie 10.4 Å apart. There, at one mean-value k-point, away from Γ, VASP relaxed five defect structures with PBEsol, and then, with r²SCAN, the best at each charge that the defect held. A relaxation stops, often at its first step in the second functional, once it is predicted to gain under 4 meV more in the first or 8 meV in the second, and that gain is counted. One that runs out of steps may have up to 50 meV left. The size correction (after Kumagai and Oba) uses a static permittivity of 79.", "N₂ is taken as no richer than at 1000 K and 1 bar, and all else is at 0 K."], "caution": "Some of these results are doubtful; see the notes after them.", "structure": {"cell": {"a": 4.896}, "sites": [["Y", "4a", 0, 0, 0], ["N", "4b", 0.5, 0.5, 0.5]], "relaxed_in": "r²SCAN", "starting_structure": "a measured one from the Crystallography Open Database"}, "values": {"host_band_gap_eV": 1.1, "stable_charges": [2, 1], "further_charges_may_be_stable": true, "transition_levels": [{"charges": "+2/+1", "above_valence_band_eV": null, "below_conduction_band_eV": null}], "formation_energy_with_fermi_level_at_valence_band_top_eV": {"+2": -2.83, "+1": null}, "formation_energy_with_fermi_level_in_mid_gap_eV": -1.73, "growth_for_these_energies": {"favours_the_defect": "most", "chemical_potentials_from_elements_at_0_K_eV": {"N": -3.92}, "in_equilibrium_with": ["elemental Y"]}, "opposite_growth": {"chemical_potentials_from_elements_at_0_K_eV": {"N": -1.03}, "in_equilibrium_with": ["N₂ gas at 1000 K and 1 bar"], "adds_to_formation_energy_eV": 2.89}, "unpaired_electrons": {"+2": 1}}, "ground_state": {"method": "r²SCAN", "program": "our DFT code", "energy_above_hull_meV_per_atom": 0, "magnetic_order": "none"}, "notes_on_the_results": {"notes": ["Its formation energy is below zero at every Fermi level, so either the crystal takes up this defect in bulk, or a competing phase that would limit it isn't listed.", "Aligned by the mean electrostatic potential, HSE06's valence-band top lies 0.49 eV below r²SCAN's, and its conduction-band bottom 0.02 eV above r²SCAN's, whose gap is 0.59 eV with the supercell's settings. Unless it is said below, a deep level stays put while those edges move, so its depth changes by that edge's shift.", "The level (+2/+1) isn't given: a further electron may well be held like the one before it, but this method can't show how deeply. It isn't known whether the defect can turn negative. It isn't clear whether one of its orbitals shifts with a band edge from r²SCAN to HSE06, which leaves its level (+3/+2) unsettled.", "At a charge of +3, its 6 nearest Y (at first 2.45 Å away) move about 0.2 Å outwards. At a charge of +2, with one unpaired electron and 73% of the atoms' spin on six Y, its 6 nearest Y (at first 2.45 Å away) move about 0.15 Å outwards.", "At a charge of +3 the defect can capture an electron from the conduction-band bottom, which frees 0.88 eV. Its luminescence isn't settled, since its level (+3/+2) turns on whether one of its orbitals moves with a band edge, which is in doubt, so these numbers are only for information. The atoms then move, by 1.3 amu^½ Å in mass-weighted distance, and give 0.49 eV to phonons, so the emission peaks at 0.38 eV. Of that relaxation, 0.26 eV is the correction for the cell's size, mostly for the ions' polarisation beyond it. The motion and its forces are only those within the cell. By the forces that set off that motion, the phonons' mean energy is 47 meV, and so the Huang–Rhys factor is 11. That makes the band 0.36 eV wide at half its height in the cold, and 0.42 eV at 300 K. The two states' parabolas cross 0.07 eV up, which is the classical barrier to capture without light. Any error in HSE06's gap passes into these energies.", "These further numbers aren't settled. By r²SCAN's own states, at +3, +2 and +1, (+2/+1) lies 0.24 eV inside the conduction band.", "The energy at a charge of +3 turns on whether one of its orbitals shifts with a band edge from r²SCAN to HSE06, so neither that nor its levels are settled. Whether a charge more positive than +2 is stable isn't known, since that turns on an energy that this method can't give. Whether a charge more negative than +1 is stable isn't known, since that turns on an energy that this method can't give.", "These numbers aren't settled, and are only for information. With the Fermi level at the valence-band top, the formation energy came out at −3.05 eV at a charge of +3, −1.74 eV or less at +1 and −0.64 eV or less at 0. A bound isn't a run's energy, but that of the next charge with a weakly bound carrier added. Counted from the valence-band top, the runs put the level (+3/+2) at 0.22 eV.", "The remaining notes are on the crystal's structure and ground state.", "At its size, the gap in r²SCAN is typically 20 to 40% too narrow, by our tests, and can be under half the real one."]}, "run_times": {"this_property": ["Our DFT code, r²SCAN single point (2 atoms, 7×7×7 k-mesh): 4 s on 4 vCPUs (AMD EPYC).", "Our DFT code, HSE06 single point (2 atoms, 8×8×8 k-mesh): 4 s on 16 vCPUs (AMD EPYC).", "Our DFT code, r²SCAN single point with band energies (2 atoms, 9×9×9 k-mesh, bands at 4 k-points): 7 s on 4 vCPUs (Intel Xeon).", "Our DFT code, r²SCAN DFPT Γ-point phonons, permittivity and Born charges with their ground state (2 atoms, 9×9×9 k-mesh, 15×15×15 k-mesh for the density and further k-points of its own for the field's response): 22 s on 4 vCPUs (Intel Xeon).", "pydefect, finite-size charge corrections, 10 runs: 2 s each on 4 vCPUs (AMD EPYC), summing to 20 s.", "Its runs, timed or not, include those on the perfect crystal, and any on an element, but not those behind its hull of competing phases."]}}